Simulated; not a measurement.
{"formula": "Y2AgAu6", "space_group": "C2/m", "property": "electric field gradients and quadrupole couplings", "method": {"name": "r²SCAN", "program": "dft", "known_error": "These runs use's own PAW data, which differ from the ground state's."}, "notes": ["The gradients are for atoms at rest. Vzz is the tensor's principal value of largest size. A coupling is the size of eQVzz/h, for the isotope's tabulated quadrupole moment Q (Stone, IAEA, INDC(NDS)-0833, 2021). A site's number counts its element's sites in the structure's order.", "Spin–orbit coupling is left out, which can move the gradients at and beside Au. In our tests it moved some heavy elements' by next to nothing, and Bi's in Bi₂Se₃ by over half."], "caution": "Some of these results are doubtful; see the notes after them.", "values": {"sites": {"Y": {"Vzz_1e21_V_per_m2": -1.57, "asymmetry": 0.64}, "Ag": {"Vzz_1e21_V_per_m2": 2.36, "asymmetry": 0.11}, "Au1": {"Vzz_1e21_V_per_m2": 16.0, "asymmetry": 0.15, "Vzz_axis": "along b", "isotope": "197Au", "quadrupole_coupling_size_MHz": 212, "highest_NQR_line_MHz": 106}, "Au2": {"Vzz_1e21_V_per_m2": -8.56, "asymmetry": 0.86, "Vzz_axis": "at 22° to its shortest bond (to Au)", "isotope": "197Au", "quadrupole_coupling_size_MHz": 113, "highest_NQR_line_MHz": 63.2}}}, "structure": {"cell": {"a": 5.163, "b": 15.686, "c": 5.136, "beta": 119.8}, "sites": [["Y", "4g", 0, 0.158, 0], ["Ag", "2c", 0, 0, 0.5], ["Au", "4i", 0.3539, 0, 0.1811], ["Au", "8j", 0.1652, 0.3298, 0.3267]], "relaxed_in": "r²SCAN", "starting_structure": "a calculated one from the Alexandria database"}, "ground_state": {"method": "r²SCAN", "program": "dft", "energy_above_hull_meV_per_atom": 99, "magnetic_order": "none"}, "notes_on_the_results": {"notes": ["By Löwdin's projections in the DFT code, Au1's d orbitals hold 9.72 electrons, and dxy + dx²−y² − (dxz + dyz)/2 − dz² is +0.04, with z along the axis of Vzz; Au2's d orbitals hold 9.68 electrons, and dxy + dx²−y² − (dxz + dyz)/2 − dz² is +0.01, with z along the axis of Vzz. These counts move charge from anions to cations, so they compare only between sites with like neighbours, and to about 0.03 electron. A positive imbalance makes Vzz more positive, but uneven p orbitals, which aren't counted, often outweigh it.", "The gradient at Au1 and Au2 is less sure than the known error says. Those of linear gold(I) were 11 to 38% too small, and those of square-planar gold(III) up to 1.9 mm/s off, most of all where the measured one is near zero.", "At Y and Ag, a coarser mesh of k-points may change the gradient by up to a quarter, or by 0.04 × 10²¹ V/m² where it is small.", "Where the asymmetry is near 1, Vzz's sign and axis say little."]}, "run_times": {"this_property": ["r²SCAN single point with electric field gradients (9 atoms, 2,187 k-points): 83 s on 16 vCPUs (Intel Xeon).", "r²SCAN single point with electric field gradients on a coarser k-mesh as a check (9 atoms, 1,029 k-points): 83 s on 4 vCPUs (Intel Xeon).", "r²SCAN single point (9 atoms, 480 k-points): 59 s on 16 vCPUs (Intel Xeon).", "Together these used 43 vCPU-minutes."]}}